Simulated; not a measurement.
{"formula": "C14H16N6NiO4S2", "space_group": "P-1", "property": "relaxed structure and formation energy", "method": {"name": "r²SCAN+rVV10", "program": "dft", "known_error": "On molecular and organic crystals with hydrogen in our tests, none with a Hubbard U, it put 14 formation energies 0.1 eV per atom below their measured enthalpies, and made volumes 5% too small, on average. Its competing phases and elements may have used any of our builds. Put on one zero, their energies agreed within 0.13 meV per atom in nine of ten, but about one magnetic run in fifty ended in another state."}, "notes": ["The hull is built from a list of measured and predicted phases of these elements, in the same method. Most of those were relaxed by a learned potential and then loosely by DFT, which in a few left the potential's cell as it was.", "In our tests the cohesive energies of 22 transition metals missed by 0.4 eV per atom on average, and a compound carries its elements' errors in proportion.", "The formation energy leaves out zero-point energy, which matters with so much hydrogen, and in our tests those of compounds rich in N–H bonds lay 0.06 to 0.19 eV per atom below their measured enthalpies.", "The cohesive energy is relative to free atoms, and not to free molecules.", "An organic compound can lie far above the hull and still keep, since its bonds change only over high barriers.", "The groups are judged by their atoms' distances, and leave out bonds to metals.", "A label such as C1 counts that element's sites, in the structure's order.", "Our list of phases has no other structure of this formula, so none was compared.", "Without a U, the gap in r²SCAN+rVV10 of a compound with moments on an open d shell can be several times too narrow.", "r²SCAN+rVV10 can choose the wrong magnetic order, or give one to a crystal that really has none."], "caution": "Some of these results are doubtful; see the notes after them.", "structure": {"cell": {"a": 7.439, "b": 7.864, "c": 8.833, "alpha": 73.93, "beta": 70.65, "gamma": 66.05}, "sites": [["Ni", "1a", 0, 0, 0], ["C", "2i", 0.0041, 0.2522, 0.3757], ["C", "2i", 0.0454, 0.1784, 0.2369], ["C", "2i", 0.1533, 0.3156, 0.4021], ["C", "2i", 0.1753, 0.7444, 0.5059], ["C", "2i", 0.2552, 0.8785, 0.676], ["C", "2i", 0.3084, 0.8082, 0.5332], ["C", "2i", 0.4268, 0.7692, 0.0693], ["O", "2i", 0.044, 0.2477, 0.8635], ["O", "2i", 0.168, 0.3039, 0.5406], ["N", "2i", 0.0803, 0.8873, 0.7882], ["N", "2i", 0.274, 0.3795, 0.269], ["N", "2i", 0.2907, 0.8838, 0.0185], ["H", "2i", 0.0678, 0.2599, 0.7453], ["H", "2i", 0.187, 0.165, 0.1444], ["H", "2i", 0.1616, 0.2655, 0.874], ["H", "2i", 0.2092, 0.6918, 0.3948], ["H", "2i", 0.248, 0.4123, 0.157], ["H", "2i", 0.354, 0.9299, 0.7033], ["H", "2i", 0.3804, 0.4219, 0.2796], ["H", "2i", 0.4526, 0.8019, 0.4463], ["S", "2i", 0.3854, 0.3941, 0.8605]], "relaxed_in": "r²SCAN+rVV10", "before_relaxation": {"source": "a measured one from the Crystallography Open Database", "space_group": "P-1", "cell": {"a": 7.557, "b": 8.268, "c": 9.006, "alpha": 73.01, "beta": 69.7, "gamma": 66.51}, "sites": [["Ni", "1a", 0, 0, 0], ["C", "2i", 0.006, 0.2514, 0.3691], ["C", "2i", 0.0468, 0.1788, 0.235], ["C", "2i", 0.1524, 0.3146, 0.3934], ["C", "2i", 0.1734, 0.7419, 0.5151], ["C", "2i", 0.2533, 0.87, 0.6787], ["C", "2i", 0.3053, 0.802, 0.54], ["C", "2i", 0.4216, 0.7639, 0.0787], ["O", "2i", 0.079, 0.2206, 0.8516], ["O", "2i", 0.1648, 0.3025, 0.5289], ["N", "2i", 0.0789, 0.8823, 0.7891], ["N", "2i", 0.268, 0.3822, 0.263], ["N", "2i", 0.2875, 0.8714, 0.0334], ["H", "2i", 0.088, 0.237, 0.759], ["H", "2i", 0.1705, 0.1722, 0.1561], ["H", "2i", 0.171, 0.237, 0.859], ["H", "2i", 0.2051, 0.6966, 0.4202], ["H", "2i", 0.2561, 0.3894, 0.1673], ["H", "2i", 0.3457, 0.9095, 0.6956], ["H", "2i", 0.3569, 0.4199, 0.2719], ["H", "2i", 0.4301, 0.7968, 0.4631], ["S", "2i", 0.3918, 0.3926, 0.8563]]}}, "values": {"formation_energy_eV_per_atom": -0.272, "energy_above_hull_meV_per_atom": 182, "cohesive_energy_eV_per_atom": 4.84, "band_gap_eV": 2.77, "gap_is_direct": false, "least_direct_gap_eV": 2.82, "density_g_per_cm3": 1.72, "volume_Å3_per_atom": 10.22, "magnetic_order": "ferromagnetic", "kind_of_order_is_decided_in_this_method": false, "net_moment_μB_per_formula_unit": 2.0, "covalent_groups_of_non_metals_per_formula_unit": {"C6H6N2O": 2, "CNS": 2, "H2O": 2}, "dimensions_of_bonding": 0, "is_polar": false, "nearest_neighbours_Å": {"O–H": 0.98, "N–H": 1.01, "C–H": 1.08, "C–N": 1.17, "C–O": 1.24, "C–C": 1.39, "C–S": 1.63, "Ni–N": 2.02}, "neighbours": {"Ni": "4 N (2 at 2.02 and 2 at 2.09 Å) and 2 O at 2.08 Å [NiN₄O₂ octahedron]", "C1": "3 C (2 at 1.39 and 1 at 1.49 Å)", "C2 and C5": "1 H at 1.08 Å, 1 N at 1.34 Å and 1 C at 1.39 Å (N–C–C 123°)", "C3": "1 O at 1.24 Å, 1 N at 1.33 Å and 1 C at 1.49 Å", "C4 and C6": "1 H at 1.08 Å and 2 C at 1.39 Å (C–C–C 119°)", "C7": "1 N at 1.17 Å and 1 S at 1.63 Å (N–C–S 179°)", "O1": "2 H at 0.98 Å (103° apart) and 1 Ni at 2.08 Å", "O2": "1 C at 1.24 Å", "N1": "2 C at 1.34 Å (118° apart) and 1 Ni at 2.09 Å", "N2": "2 H at 1.01 Å (116° apart) and 1 C at 1.33 Å", "N3": "1 C at 1.17 Å and 1 Ni at 2.02 Å (C–N–Ni 155°)", "H1": "1 O at 0.98 Å, facing 1 O at 1.71 Å (O–H···O 162°)", "H2, H4, H6 and H8": "1 C at 1.08 Å", "H3": "1 O at 0.98 Å, facing 1 S at 2.23 Å (O–H···S 163°)", "H5": "1 N at 1.01 Å, facing 1 S at 2.50 Å (N–H···S 149°)", "H7": "1 N at 1.01 Å, facing 1 S at 2.51 Å (N–H···S 146°)", "S": "1 C at 1.63 Å"}, "lowest_mixture_of_other_formulas": [{"formula": "NH4CH2O2N", "space_group": "Ibam", "share_of_atoms": 0.512, "formation_energy_eV_per_atom": -0.731, "structure_is_from": "the Materials Project"}, {"formula": "C", "share_of_atoms": 0.264}, {"formula": "(NH4)2S", "space_group": "Fm-3m", "share_of_atoms": 0.085, "formation_energy_eV_per_atom": -0.377, "structure_is_from": "OQMD"}, {"formula": "C3H6N6", "space_group": "P2_1/c", "share_of_atoms": 0.077, "formation_energy_eV_per_atom": -0.23}, {"formula": "NiS2", "space_group": "Pa-3", "share_of_atoms": 0.035, "formation_energy_eV_per_atom": -0.46, "structure_is_from": "the Materials Project"}, {"formula": "Ni3S4", "space_group": "Fd-3m", "share_of_atoms": 0.027, "formation_energy_eV_per_atom": -0.506, "structure_is_from": "the Materials Project"}], "energy_above_that_mixture_meV_per_atom": 182}, "measured": ["Measured at 123 K: a = 7.557 Å, b = 8.268 Å, c = 9.006 Å, α = 73.01°, β = 69.70° and γ = 66.51° (Pandey et al., Acta crystallographica. Section E, Structure reports online, 2014; COD 2311229). The relaxed volume is 7.7% smaller. In the measured cell, the relaxed fractional coordinates put every atom within 0.29 Å of its measured place.", "Measured: volume 11.07 Å³/atom (123 K, diffraction)."], "notes_on_the_results": {"notes": ["DFT reaches this structure both by itself and after a learned potential has taken the relaxation's first steps. No distortion of lower symmetry was looked for, except any that an order of spins or orbitals brings, so the crystal may be unstable against one.", "Its volume ends 8% smaller than in the measured structure from which it began. The calculation leaves out thermal and zero-point expansion.", "The strongest bonds, judged by their lengths, form separate NiC₁₄O₄N₆H₁₆S₂ groups, and the shortest contact between those is O–H at 1.71 Å. Between atoms other than H it is O–O at 2.66 Å.", "The formation energy is relative to ferromagnetic fcc Ni, graphite, O₂ molecules, N₂ molecules, H₂ molecules and orthorhombic S₈.", "The magnetic order is undecided, since the lowest states are too close to rank with confidence. The spins lie 7.4 Å or more apart and hardly couple, so they would be paramagnetic at all but the lowest temperatures.", "The band gap is indirect, from the zone-boundary point k = (0.5, 0, 0.5) to Γ. Both edges of the gap belong to the majority spin. The least direct gap within one spin lies at Γ. Here k is in the reciprocal axes of the conventional cell."]}, "run_times": {"relaxation_and_ground_state": ["The learned potential PET-OMat, first guess at the structure, which DFT may not use (43 atoms): 19 s on 4 vCPUs (Intel Xeon).", "r²SCAN+rVV10 single point, 19 runs: from 5 s (43 atoms, 18 k-points, light settings) to 33 s (43 atoms, 100 k-points, spin-polarised) on 16 vCPUs (AMD EPYC), summing to 3.7 min.", "r²SCAN+rVV10 relaxation, 5 runs (spin-polarised): from 12 s (43 atoms, 3×3×3 k-mesh, 2 steps) to 44 s (43 atoms, 3×3×3 k-mesh, 15 steps) on 16 vCPUs (AMD EPYC), summing to 2.5 min.", "r²SCAN+rVV10 single point with band energies, 2 runs (43 atoms, 100 k-points, spin-polarised): 34 s (bands at 36 k-points) and 70 s (bands at 93 k-points) on 16 vCPUs (AMD EPYC).", "Together these used 2.1 vCPU-hours."]}}